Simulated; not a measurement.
{"formula": "Mg4Sb2O9", "space_group": "P-3c1", "property": "point defect", "of": {"defect": "interstitial H"}, "method": {"name": "DD-RSH-CAM supercell at one k-point, with the atoms held where r²SCAN left them after a search in PBEsol, and corrected for its size", "program": "Our DFT code for the hybrid's energies, with VASP 6.6.1 for the search and the defect's orbitals, our DFT code for the band gap and the permittivities, and pydefect 0.10.1 for the correction", "known_error": "This sort of defect wasn't checked systematically, but donors' levels deeper than 0.1 eV were 0.4 eV from measured ones on average, and anion vacancies' 0.2 eV. Those checks against measurement, and any on this hybrid's levels in the notes, took its energies from VASP, and weren't repeated with our DFT code's, which are used here."}, "notes": ["Charges from +1 to −1 were calculated, in a supercell of 120 atoms whose images lie 10.3 Å apart. There, at one mean-value k-point, away from Γ, VASP relaxed twelve defect structures with PBEsol, and then, with r²SCAN, the best at each charge that the defect held. A relaxation stops, often at its first step in the second functional, once it is predicted to gain under 4 meV more in the first or 8 meV in the second, and that gain is counted. One that runs out of steps may have up to 50 meV left. The size correction (after Kumagai and Oba) uses a static permittivity of 8.3 to 11.1 by axis.", "Only its likeliest places were calculated, so a lower one may have been missed. Only the nearest neighbours are listed, so longer bonds may be left out.", "In our tests on nine oxides of Zn, Cd or main-group metals, DD-RSH-CAM's gap was always wider than the measured one, by 0.7 eV on average. So this gap may be too wide, and levels may lie nearer one edge or both than is given.", "The remaining notes are on the crystal's structure and ground state.", "The gap in r²SCAN is typically 20 to 30% too narrow, by our tests."], "caution": "Some of these results are doubtful; see the notes after them.", "values": {"host_band_gap_eV": 6.66, "stable_charges": [1, -1], "further_charges_may_be_stable": true, "transition_levels": [{"charges": "+1/-1", "above_valence_band_eV": 5.67, "below_conduction_band_eV": 0.98}]}, "structure": {"cell": {"a": 5.169, "c": 13.962}, "sites": [["Mg", "4d", "1/3", "2/3", 0.0175], ["Mg", "4d", "1/3", "2/3", 0.3131], ["Sb", "4c", 0, 0, 0.1441], ["O", "6f", 0.2864, 0, 0.25], ["O", "12g", 0.0288, 0.3525, 0.9144]], "relaxed_in": "r²SCAN", "starting_structure": "a calculated one from the Alexandria database"}, "ground_state": {"method": "r²SCAN", "program": "our DFT code", "energy_above_hull_meV_per_atom": 0, "magnetic_order": "none"}, "notes_on_the_results": {"notes": ["VASP then ran DD-RSH-CAM on five of the defect's structures and on the perfect cell, with the atoms held. Those are the states that were stable in r²SCAN or might become so, and the hybrid hasn't tested any other charge. The valence-band top is the perfect cell's highest level, moved by r²SCAN's step from its k-point to the true top, and the gap of 6.7 eV is DD-RSH-CAM's by our DFT code. These values leave out spin–orbit coupling, which hardly changes the ground state's gap. DD-RSH-CAM's share of exact exchange falls from 100% at short range to 30% at long range, which is the inverse of the crystal's electronic permittivity, and is half way between at 0.3 Å. Our DFT code then ran each of VASP's DD-RSH-CAM supercells again, with its own PAW files, starting from VASP's spins, and sought no other spin. The hybrid's energies and forces, the potentials for its size corrections and the perfect cell's levels are all our DFT code's. VASP's runs give only the shapes and heights of the defect's orbitals, which decide whether a state counts, and the atoms' shares of the spin.", "As the Fermi level rises through the gap, the defect's charge goes from +1 to −1. (+1/−1) lies 5.67 eV above the valence-band top and 0.98 eV below the conduction-band bottom. It takes more than one electron at once (negative U), and there the charge 0 lies 0.16 eV higher.", "Counting from the valence-band top, the study from r²SCAN's energies, in HSE06's gap of 4.8 eV, has (+1/0) at 3.66 eV. That puts (+1/0) 1.16 eV below HSE06's conduction-band bottom. That study's energy at a charge of 0 isn't plain r²SCAN's, whose self-interaction tends to spread a carrier. The trapped electron's energy is taken from its orbital, as calculated in the same structure without that carrier. Not all of that study's levels are settled.", "At a charge of +1, it has 1 O at 0.99 Å. At a charge of −1, it has 1 O at 0.97 Å.", "At a charge of −1, DD-RSH-CAM leaves a force of 1.1 eV/Å, net of any in the perfect cell, on an atom, so that state might gain up to some tenths of an eV by relaxing. With self-interaction taken out, the study in r²SCAN traps an electron 1.16 eV from the conduction-band bottom, at a charge of 0. Methods can differ by half an eV or more on such a carrier, even on one structure.", "In r²SCAN the lowest state at a charge of −1 came from the proton's own structure, and lies 0.38 eV below the best from the other starting structures. From +1 to that state the H stays bonded to O, and one Sb–O bond lengthens from 2.07 to 2.47 Å.", "No starting structure put a second electron into the first one's distortion, so a state with two may lie lower than any here, which would deepen its level or add one."]}, "run_times": {"this_property": ["Our DFT code, r²SCAN DFPT permittivity and Born charges with their ground state (30 atoms, 36 k-points, further k-points of its own for the field's response): 43 s on 16 vCPUs (AMD EPYC).", "Our DFT code, RPA@r²SCAN dielectric matrix at one q-point with its ground state (30 atoms, 4 k-points, 1,348 empty bands, 150 eV screening cutoff): 46 s on 16 vCPUs (Intel Xeon).", "Our DFT code, DD-RSH-CAM single point (30 atoms, 36 k-points): 73 s on 16 vCPUs (Intel Xeon).", "Our DFT code, HSE06 single point (30 atoms, 36 k-points): 46 s on 16 vCPUs (AMD EPYC).", "Our DFT code, r²SCAN single point with band energies (30 atoms, 72 k-points, bands at 4 k-points): 16 s on 4 vCPUs (AMD EPYC).", "Our DFT code, r²SCAN DFPT Γ-point phonons, permittivity and Born charges with their ground state (30 atoms, 36 k-points, further k-points of its own for the field's response): 64 s on 16 vCPUs (AMD EPYC).", "pydefect, finite-size charge corrections, 24 runs: 2 to 5 s each on 4 vCPUs, summing to 72 s.", "Our DFT code, DD-RSH-CAM single point of a supercell, 6 runs (1 k-point): from 5.9 min (121 atoms) to 30 min (121 atoms, spin-polarised) on 4 vCPUs (Intel Xeon), summing to 83 min.", "Its runs, timed or not, include those on the perfect crystal, and the semilocal search for the defect's structures."]}}